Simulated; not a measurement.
{"formula": "MnPd2", "space_group": "Pnma", "property": "barrier to an atom's migration", "of": {"atom": "Pd", "mechanism": "vacancy", "path": "the easiest that leads in all three directions"}, "method": {"name": "r²SCAN in a supercell, on paths from nudged elastic bands in the learned potential PET-OMat", "program": "The DFT code, with UPET 0.3.1 and ASE 3.30 for the paths", "known_error": "For vacancies in eight pure metals in our tests, plain r²SCAN missed measured barriers by 0.12 eV on average."}, "notes": ["The barrier is the least energy, above the lowest form of one isolated vacancy, at which the hops that were found join into one network in three directions. The energy to make the vacancy, its binding to other defects, and zero-point motion are left out.", "The supercell has 48 atoms and repeats every 9.7 Å, with the crystal's lattice held. The vacancy is neutral, since the crystal is a metal.", "The potential's own figures and the size corrections come from structures that the learned potential PET-OMat relaxed and DFT didn't. The potential was trained on PBE.", "Each energy has its own size correction, for the strain between the defect and its periodic copies, which the potential finds in a cell of 288 atoms.", "The limiting hop is that of DFT's path, and needn't be the one that sets the potential's own barrier.", "PET-OMat takes no spins as input, and learned mostly from parallel ones.", "An element's sites are numbered in the order in which the structure lists them.", "The search follows a limited number of forms and hops, and can miss a lower path.", "Fixed settings of the search for hops, unless a run says otherwise: BFGS relaxes the defect's forms to 0.015 eV/Å or for 150 steps, whichever comes first. Each hop is first relaxed halfway along, in up to 5 of the roomiest ways past the atoms in between. Only hops that may bear on a barrier, and a few more, get a band, by one of those ways. Another way gets one only if its middle lies below that band's top, so a lower way can be missed. A band starts with 5 to 9 images between its ends, and has springs of 1 eV/Å² and the improved tangent. FIRE moves it to 0.3 eV/Å or for 25 steps, and then, with its top image climbing and looser limits for the others, to 0.04 eV/Å or for 80 steps. A band that passes a resting place is split there. A top image that hasn't settled is then moved on its own, by BFGS. A hop is given up if its ends relax to other places, if over 0.12 eV/Å is left on its top image, or if an atom jumps over 2.2 Å between images. In a larger cell BFGS relaxes each form and saddle to 0.01 eV/Å or for 110 steps, with a saddle kept from moving along its unstable mode, or along its band if none is found. It counts as lost there if its fastest atom's distance to one of its 4 nearest neighbours changes by over 0.3 Å. Any band still running 120 minutes into the search is stopped, and so is any relaxation at 180 minutes.", "Fixed settings of the denser bands in PET-OMat: up to 12 hops that still have no saddle, and may decide the easiest path or the barrier that was asked for, get such bands from two starts, and keep the lower. Those have 7 to 35 images between their ends, whatever number the run has set, and springs of 5 eV/Å². FIRE moves them whole for up to 250 steps, and only then do their top images climb, by BFGS. They are given up 220 minutes into the search, and in this potential the search's other two limits on time are 180 minutes longer than usual.", "Fixed settings of DFT's correction of a hop: it takes up to 10 quasi-Newton steps, which start from the potential's force constants and move no atom over 0.2 Å. They end once the next is predicted to change the energy by under 0.02 eV, or 0.06 after the last that is allowed, and that change is added. A saddle whose first forces reach 0.15 eV/Å (rms) is also tested by a step off it, if any step is left.", "The remaining notes are on the crystal's structure and ground state.", "r²SCAN can give a metal moments that are too large, or that the real one lacks, and can choose the wrong order.", "r²SCAN's large moments on Mn made several metals' volumes over 5% too large in our tests."], "caution": "Some of these results are doubtful; see the notes after them.", "structure": {"cell": {"a": 5.465, "b": 4.004, "c": 8.144}, "sites": [["Mn", "4c", 0.1465, 0.25, 0.0932], ["Pd", "4c", 0.0956, 0.25, 0.7617], ["Pd", "4c", 0.1428, 0.25, 0.4237]], "relaxed_in": "r²SCAN", "starting_structure": "a calculated one from the Materials Project"}, "values": {"barrier_in_all_three_directions_eV": 1.13, "hops_calculated_in_DFT": [{"between": "Pd1 and Pd1", "length_Å": 2.74, "direction": "in the ac plane", "saddle_above_the_lowest_form_eV": 1.0}, {"between": "Pd1 and Pd2", "length_Å": 2.76, "direction": "in the ac plane", "saddle_above_the_lowest_form_eV": 1.03}, {"between": "Pd1 and Pd2", "length_Å": 2.79, "saddle_above_the_lowest_form_eV": 1.13}, {"between": "Pd1 and Pd2", "length_Å": 2.83, "saddle_above_the_lowest_form_eV": 1.26}, {"between": "Pd2 and Pd2", "length_Å": 2.83, "saddle_above_the_lowest_form_eV": 1.29}], "energy_above_the_lowest_form_eV": {"Pd1": 0.0, "Pd2": 0.06}, "neighbours_of_the_moving_atom": {"at_the_limiting_saddle": "3 Mn at 2.48 to 2.55 Å and 3 Pd at 2.62 to 3.00 Å", "nearest_other_atom_there": "Pd at 3.09 Å", "nearest_Mn_there_had_they_not_moved": "2.25 to 2.39 Å", "nearest_Mn_when_it_is_on_its_lattice_site": "5 at 2.69 to 2.76 Å"}, "size_correction_in_the_barrier_eV": 0.01, "by_the_learned_potential_alone": {"barrier_in_all_three_directions_eV": 1.03, "energies_along_the_limiting_hop_without_size_correction_eV": [0.01, 0.25, 0.75, 1.01, 0.76, 0.26, 0.0], "limiting_hop_bows_by_Å": 0.0}}, "ground_state": {"method": "r²SCAN", "program": "dft", "energy_above_hull_meV_per_atom": 0, "magnetic_order": "antiferromagnetic"}, "notes_on_the_results": {"notes": ["As the potential relaxes it, without DFT, the vacancy is lowest at Pd1. It is 0.01 eV higher at Pd2.", "For the lowest vacancy and the other form, DFT's energy is that of a structure which the potential relaxed and DFT didn't, since DFT's forces on it were already small. Only hops between Pd's own sites were tried, though in an alloy a path through another element's may be lower.", "The supercell's net moment is 0.2 μB with the vacancy at rest, and 0.2 at the saddle. Each was started from one pattern of spins, and other states of the spins or orbitals, which weren't searched, could shift the barrier.", "On the potential's vacancy and saddle, r²SCAN found forces of 0.10 eV/Å (rms). Relaxing the saddle in r²SCAN moved atoms by up to 0.06 Å. That took 1 step for the saddle.", "Of 10 candidate hops, the potential has a finished band for 5. Those with no finished band include one from Pd1 to Pd2, of 3.56 Å in the ac plane, whose roughly relaxed middle lies at 2.45 eV.", "The easiest path, which crosses the crystal along a, takes 1.00 eV, by a calculation that rests partly on structures which only the potential relaxed.", "In the supercell the potential has 1.01 eV for the saddle that limits its own easiest path, and on the same structures, with no atom moved, a second potential, MACE-MPA-0, has 1.02 eV."]}, "run_times": {"this_property": ["The learned potential PET-OMat, relaxations and nudged elastic bands for a vacancy's hops, then single points of the smaller cell in MACE-MPA-0 (47 atoms, at least 5 paths, minima and saddles relaxed again with 287 atoms): 91 s on 16 vCPUs (AMD EPYC).", "The learned potential PET-OMat, finite-difference Hessian to precondition DFT's steps, 7 runs (47 atoms): 19 to 34 s each on 4 vCPUs (AMD EPYC), summing to 3.2 min.", "r²SCAN single point, 12 runs (47 atoms, 72 k-points, spin-polarised): 1.8 to 3.7 min each on 16 vCPUs (AMD EPYC), summing to 30 min.", "Together these used 8.6 vCPU-hours."]}}